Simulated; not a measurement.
{"fragment": "HCN", "formula": "CHN", "face": "Al₃Sc(111)", "about": "Part of a network of reactions for the thermal atomic layer deposition of Al3Sc on itself. The slab was cut from the crystal at rev-vdW-DF2's lattice (a = 4.094 Å), and is 7.3 Å thick, with its lowest 50% of atoms held and Al and Sc outermost. In rev-vdW-DF2 it had the lowest surface energy of 9 endings of 5 low-index faces that aren't polar, each in its smallest cell, at chemical potentials midway between those of the film's equilibria with its two neighbouring solids. In rev-vdW-DF2's tests of this slab with Cl, CO and an adatom, a finer k-mesh than the energies' moved an energy of adsorption by up to 0.03 eV (2.3%), a wider cell (where the site was the same) by 0.04 eV (2.8%), and more held layers by 0.11 eV (7.6%), where the percentages are of those energies' mean size.", "method": "Plane-wave PAW DFT. rev-vdW-DF2 made the structures and vibrations, from starts that learned potentials proposed, and r²SCAN+rVV10, optB88-vdW and RPBE are single points on those structures. optB88-vdW is close kin to rev-vdW-DF2, so their agreement shows little, and RPBE has no dispersion, so it binds large fragments too weakly. A star marks what is adsorbed. Each fragment is alone in its cell on a clean face, where a film that grows is crowded and rough. Energies are electronic, with no zero-point energy unless they say so. The slab is Al48Sc16, with its lowest 32 atoms held, in a cell of 1.16 nm² by 22.5 Å, with a dipole correction. Its k-mesh is 2×2 shifted for structures and 3×3 shifted for energies, which are extrapolated from a Gaussian smearing of 0.2 eV. Each energy had a search for lower electronic states. rev-vdW-DF2's also tested for a magnet, and the other methods have spin only where it found one. Free molecules and solids were relaxed in rev-vdW-DF2 too, in cells and meshes of their own, and each method has one cutoff for them and the slab. Atoms count as bonded within 1.22 times the sum of their covalent radii plus 0.1 Å, and hollows of different stacking aren't told apart. Wavenumbers are with the slab held still, so by the reduced mass the stretch of a bond to one of its atoms is too low, by up to about half where that atom is much the lighter.", "search": "The learned potential PET-MAD relaxed 40 starts, which were made by docking it at random sites. It then tried 16 changes to the lowest. Another learned potential relaxed 96 more starts. DFT relaxed 5 of the proposed structures.", "known_errors": ["Against 9 binding energies of H, O and small molecules on Ru, Rh and Ir, derived from measurements, the mean absolute error was 0.33 eV (29% of the mean size) in rev-vdW-DF2, 0.49 (43%) in r²SCAN+rVV10, 0.33 (29%) in optB88-vdW and 0.29 (25%) in RPBE. In rev-vdW-DF2, all of them were too strong. RPBE's error is mostly that of NH₃ and two alkanes, which it binds too weakly or not at all. In rev-vdW-DF2, 7 differences between them of over 0.2 eV (0.61 on average) were 25% off, and 100% had the right sign. So rev-vdW-DF2 missed our pass mark (0.2 eV and 25%, with differences under 50% off and 85% right in sign). Trends between faces are barely tested. No measured case had a halogen, a precursor or a large ligand, or was on Mo or a compound.", "A random 75 early fragments were searched again, about three times as hard and from another seed. In rev-vdW-DF2 that found a state over 0.1 eV lower (3% of a mean formation energy) in 6 of them, by at most 0.8 eV. The larger ones among them had had about 50 to 65 starts on PET-MAD, where later ones have 112."], "adsorption_energy_eV": {"reaction": "HCN(g) → HCN*", "rev-vdW-DF2": -1.74, "r²SCAN+rVV10": -1.94, "optB88-vdW": -1.8, "RPBE": -0.9, "range": "1.04 eV, 65% of their mean size (0.20 eV without RPBE)", "signs": "agree"}, "formation_energy_eV": {"reaction": "CH4(g) + NH3(g) → HCN* + 3 H2(g)", "rev-vdW-DF2": 1.47, "r²SCAN+rVV10": 1.65, "optB88-vdW": 1.29, "RPBE": 2.31, "range": "1.02 eV, 61% of their mean size (0.36 eV without RPBE)", "signs": "agree"}, "desorption": {"about": "Whole, by detailed balance with an ideal gas, assuming that every collision sticks with no barrier, on 15 sites a nm². It may react sooner. The adsorbate's atoms vibrate harmonically on a rigid slab, with imaginary modes and those under 50 cm⁻¹ raised to that, which understates the entropy of what is loosely bound.", "°C": [200, 300, 400], "rev-vdW-DF2_zero_point_change_on_adsorbing_eV": 0.03, "free_energy_of_adsorption_at_10_Pa_eV": {"rev-vdW-DF2": [-0.52, -0.26, -0.01], "r²SCAN+rVV10": [-0.72, -0.46, -0.21], "optB88-vdW": [-0.58, -0.32, -0.07], "RPBE": [0.33, 0.58, 0.84]}, "log10_rate_constant_per_s": {"rev-vdW-DF2": [-1.3, 1.8, 4.1], "r²SCAN+rVV10": [-3.4, 0.1, 2.6], "optB88-vdW": [-2.0, 1.3, 3.6], "RPBE": [7.7, 9.3, 10.4], "range": [11.1, 9.2, 7.8], "range_without_RPBE": [2.1, 1.7, 1.5]}}, "in_rev-vdW-DF2": {"bonded": "C to 2 Al and 1 Sc; N to 2 Al and 1 Sc", "bonds_to_the_slab_Å": {"C1–Al(s)": [2.06, 2.07], "C1–Sc(s)": [2.44], "N3–Al(s)": [1.91, 1.92], "N3–Sc(s)": [2.16]}, "own_bonds_Å": {"C1–H2": 1.11, "C1–N3": 1.51}, "bader_charge_e": -2.71, "bader_charges_e": {"C1": -0.96, "H2": 0.02, "N3": -1.77}, "work_function_eV": {"clean": 4.43, "with_it": 4.27}, "d_band_centre_of_the_bonded_atoms_when_clean_eV": 1.95, "largest_move_of_a_slab_atom_Å": 0.59, "wavenumbers_cm-1": "209 301 392 452 565 693 805 1121 2870", "poses_and_their_eV_above_it_on_the_structures_mesh": [["C to 2 Al and 1 Sc; N to 2 Al and 1 Sc", 0.0], ["C to 2 Al and 1 Sc; N to 2 Al and 1 Sc", 0.02], ["C to 2 Al and 1 Sc; N to 2 Al and 1 Sc", 0.05], ["C to 1 Al and 1 Sc; N to 1 Al and 1 Sc", 0.14]], "structure_Å": "C1 0.00 0.00 0.89; H2 0.07 0.16 1.98; N3 0.74 -1.25 0.48; Sc(s) -0.18 2.23 -0.09; Al(s) -1.89 -0.12 0.06; Al(s) 1.70 0.23 -0.25; Sc(s) 2.46 -2.42 -0.10; Al(s) -0.42 -2.71 0.03"}, "run_times": ["a search for a fragment's poses with the learned potential PET-MAD (67 atoms): 186 s on 16 vCPUs (Intel Xeon).", "relaxations with a learned potential, and not DFT (67 atoms): 13 s on one shared H100.", "rev-vdW-DF2 relaxation of a slab, 6 runs (64 to 67 atoms): 17 to 96 s each on 16 vCPUs (AMD EPYC).", "rev-vdW-DF2 single point on a slab, with a search for lower electronic states, 3 runs (64 to 67 atoms): 12 to 136 s each on 16 vCPUs (AMD EPYC).", "r²SCAN+rVV10 single point on a slab, with a search for lower electronic states, 2 runs (64 to 67 atoms): 69 to 110 s each on 16 vCPUs (AMD EPYC).", "optB88-vdW single point on a slab, with a search for lower electronic states, 2 runs (64 to 67 atoms): 29 s each on 16 vCPUs (AMD EPYC).", "RPBE single point on a slab, with a search for lower electronic states, 2 runs (64 to 67 atoms): 25 to 28 s each on 16 vCPUs (AMD EPYC).", "rev-vdW-DF2 force constants of an adsorbate by finite differences in the DFT code (67 atoms): 161 s on 16 vCPUs (AMD EPYC)."]}